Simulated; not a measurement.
{"formula": "Mg(H2PO4)2·2H2O", "space_group": "P2_1/c", "property": "electronic permittivity and Born charges", "method": {"name": "HSE06 perturbation theory, with the ions held, on the structure from r²SCAN+rVV10", "program": "dft", "known_error": "In our tests of HSE06 on 19 crystals without moments, the electronic permittivity was typically 2% from the measured one, and at worst 35% too low, but no tested crystal was molecular or hydrogen-bonded."}, "notes": ["The indices and the reflectance, at normal incidence, hold well below the gap and above the vibrations, and the polarisability is by Clausius and Mossotti's relation. A single permittivity is a mean over directions, and the single index and the reflectance follow from the mean electronic permittivity. The principal indices are listed lowest first, and the birefringence is their spread.", "Tensors have x along a and y in the plane of a and b, and a Born tensor is that of the atom at its site's listed position, with a row for each direction of the field. An element's sites are numbered in the structure's order.", "The structure's stability wasn't tested in HSE06.", "The remaining notes are on the crystal's structure and ground state.", "The gap in r²SCAN+rVV10 is typically 20 to 30% too narrow, by our tests."], "values": {"electronic_permittivity": 2.33, "refractive_index": 1.53, "principal_refractive_indices": [1.502, 1.523, 1.557], "birefringence": 0.055, "reflectance_below_the_gap": 0.044, "electronic_polarisability_Å3_per_formula_unit": 13.5, "electronic_permittivity_tensor": [[2.3, 0, -0.08], [0, 2.32, 0], [-0.08, 0, 2.38]], "born_charges_e": [{"site": "Mg", "mean": 2.22, "tensor": [[2.08, -0.02, 0.01], [-0.11, 2.41, 0.09], [-0.08, -0.15, 2.18]]}, {"site": "H1", "mean": 0.77, "tensor": [[0.56, 0.3, -0.37], [0.17, 0.67, -0.39], [-0.28, -0.64, 1.08]]}, {"site": "H2", "mean": 0.68, "tensor": [[1.07, -0.38, -0.16], [-0.5, 0.56, 0.1], [-0.18, 0.1, 0.41]]}, {"site": "H3", "mean": 0.66, "tensor": [[0.54, -0.29, 0.2], [-0.24, 0.88, -0.32], [0.13, -0.26, 0.54]]}, {"site": "H4", "mean": 0.75, "tensor": [[0.44, 0.13, -0.17], [0.19, 0.6, -0.45], [-0.3, -0.42, 1.2]]}, {"site": "P", "mean": 3.3, "tensor": [[3.15, -0.06, -0.23], [-0.17, 3.22, -0.03], [-0.08, -0.01, 3.52]]}, {"site": "O1", "mean": -1.6, "tensor": [[-1.1, -0.06, 0.45], [-0.11, -1.45, 0.16], [0.36, 0.15, -2.25]]}, {"site": "O2", "mean": -1.47, "tensor": [[-1.84, 0.23, 0.37], [0.24, -1.21, 0.28], [0.38, 0.33, -1.36]]}, {"site": "O3", "mean": -1.57, "tensor": [[-1.44, 0.12, 0.13], [0.1, -2.12, 0.17], [0.19, 0.11, -1.14]]}, {"site": "O4", "mean": -1.37, "tensor": [[-1.18, 0.18, -0.22], [0.18, -1.12, 0.53], [-0.28, 0.5, -1.79]]}, {"site": "O5", "mean": -1.26, "tensor": [[-1.25, -0.02, 0.01], [-0.13, -1.24, -0.01], [0.1, -0.02, -1.31]]}]}, "structure": {"cell": {"a": 5.225, "b": 9.89, "c": 8.53, "beta": 123.78}, "sites": [["Mg", "2a", 0, 0, 0], ["H", "4e", 0.1164, 0.2182, 0.5046], ["H", "4e", 0.4021, 0.5759, 0.3361], ["H", "4e", 0.4153, 0.0465, 0.7287], ["H", "4e", 0.4659, 0.6125, 0.1055], ["P", "4e", 0.1019, 0.714, 0.8425], ["O", "4e", 0.0069, 0.163, 0.8519], ["O", "4e", 0.1288, 0.1614, 0.6063], ["O", "4e", 0.1246, 0.6336, 0.3622], ["O", "4e", 0.4229, 0.6471, 0.9834], ["O", "4e", 0.4681, 0.0355, 0.2036]], "relaxed_in": "r²SCAN+rVV10", "starting_structure": "a calculated one from the Materials Project"}, "ground_state": {"method": "r²SCAN+rVV10", "program": "dft", "energy_above_hull_meV_per_atom": 0, "magnetic_order": "none"}, "notes_on_the_results": {"notes": ["Light that passes straight through the layers has indices of 1.523 and 1.557, which differ by 0.034."]}, "run_times": {"this_property": ["HSE06 single point (42 atoms, 8 k-points): 31 s on 16 vCPUs (Intel Xeon).", "HSE06 DFPT permittivity and Born charges with their ground state (42 atoms, 8 k-points, further k-points of its own for the field's response): 97 s on 16 vCPUs (Intel Xeon).", "Together these used 34 vCPU-minutes."]}}